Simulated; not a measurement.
{"formula": "CaCo2O4", "space_group": "Pnma", "property": "point defect", "of": {"defect": "F on O's site", "site": ["O", "4c", 0.3026, 0.25, 0.8453]}, "method": {"name": "r²SCAN supercell at one k-point, searched from several starting structures in PBEsol, corrected for its size, and set against HSE06's band edges", "program": "VASP 6.6.1, with our DFT code for the band edges and the permittivity, and pydefect 0.10.1 for the correction"}, "notes": ["F₂ and O₂ are taken as no richer than at 1000 K and 1 bar, and all else is at 0 K.", "The remaining notes are on the crystal's structure and ground state.", "A real form can lie above another if it is made at high pressure or temperature. DFT can also misrank two forms, as r²SCAN puts rutile above anatase, and hcp Co above bcc.", "The gap in r²SCAN is typically 20 to 30% too narrow, by our tests."], "caution": "Some of these results are doubtful; see the notes after them.", "values": {"host_band_gap_eV": 3.56, "stable_charges": [1, 0], "further_charges_may_be_stable": true, "transition_levels": [{"charges": "+1/0", "above_valence_band_eV": 1.91, "below_conduction_band_eV": 1.64}], "formation_energy_with_fermi_level_at_valence_band_top_eV": {"+1": 0.04, "0": 1.96}, "formation_energy_with_fermi_level_in_mid_gap_eV": 1.82, "growth_for_these_energies": {"favours_the_defect": "most", "chemical_potentials_from_elements_at_0_K_eV": {"F": -3.98, "O": -1.66}, "in_equilibrium_with": ["solid CaO from the Materials Project", "solid Co₃O₄ from the Materials Project", "solid CaF₂ from the Materials Project"]}, "unpaired_electrons": {"+1": 0, "0": 3}}, "structure": {"cell": {"a": 8.763, "b": 2.899, "c": 10.244}, "sites": [["Ca", "4c", 0.2385, 0.25, 0.1638], ["Co", "4c", 0.056, 0.25, 0.3883], ["Co", "4c", 0.0844, 0.25, 0.9024], ["O", "4c", 0.0804, 0.25, 0.5719], ["O", "4c", 0.3026, 0.25, 0.8453], ["O", "4c", 0.3862, 0.25, 0.5235], ["O", "4c", 0.4681, 0.25, 0.288]], "relaxed_in": "r²SCAN", "starting_structure": "a calculated one from the Materials Project"}, "ground_state": {"method": "r²SCAN", "program": "our DFT code", "energy_above_hull_meV_per_atom": 34, "magnetic_order": "none"}, "notes_on_the_results": {"notes": ["Charges from +1 to −1 were calculated, in a supercell of 112 atoms whose images lie 10.5 Å apart. There, at one mean-value k-point, away from Γ, VASP relaxed 13 defect structures with PBEsol, and then, with r²SCAN, the best at each charge that the defect held. A relaxation stops, often at its first step in the second functional, once it is predicted to gain under 4 meV more in the first or 8 meV in the second, and that gain is counted. One that runs out of steps may have up to 50 meV left. The size correction (after Kumagai and Oba) uses a static permittivity of 11.4 to 11.6 by axis. Of three sites it is on the one that is lowest at a charge of +1, by 0.13 and 0.14 eV in PBEsol. Its other charges were started only there, and on another site its levels may differ. Of the four sites that O has, only three were calculated.", "Aligned by the mean electrostatic potential, HSE06's valence-band top lies 1.53 eV below r²SCAN's, and its conduction-band bottom 0.79 eV above r²SCAN's, whose gap is 1.23 eV with the supercell's settings. Unless it is said below, a deep level stays put while those edges move, so its depth changes by that edge's shift.", "At a charge of +1, it has 3 Co at 2.05 to 2.09 Å and 2 Ca at 2.42 Å, where O had 3 Co at 1.96 to 2.00 Å and 2 Ca at 2.38 Å. At a charge of 0, with three unpaired electrons and 81% of the atoms' spin on one Co, it has 3 Co at 2.00 to 2.18 Å and 2 Ca at 2.31 to 2.40 Å, where O had 3 Co at 1.96 to 2.00 Å and 2 Ca at 2.38 Å.", "At a charge of −1 the extra electrons spread widely from each of the search's usual starting structures that settled in PBEsol, whose conduction band lies too low. So four distorted starting structures were relaxed again at a k-point where that band lies 0.07 eV higher. None gave a settled structure with those electrons localised in the gap. A DX centre isn't ruled out.", "With the Fermi level at the valence-band top, the formation energy is 7.11 eV at a charge of −1. By these runs that charge is never stable, and in a larger cell the defect may not keep it.", "Each charge's spin was chosen at a k-point that splits degenerate levels, and in PBEsol unless another came close there, so a higher one may be the true one. Only the nearest neighbours are listed, so longer bonds may be left out. The host's Co may turn high-spin beside a defect, which wasn't sought, so lower states may have been missed. HSE06 may make the gap of a non-magnetic compound of Co far too wide, as it does pyrite's by over 1 eV, so levels may lie nearer one edge or both than is given. The edges' error also passes into the formation energies of charged states, and of those with a shallow or localised carrier.", "The remaining notes are on the crystal's structure and ground state.", "The crystal lies 34 meV per atom above another structure of this formula, one from the Materials Project in space group Pmmn."], "on_the_method": {"known_error": "Twenty donors' levels were 0.15 eV from measured ones on average, but the seven deeper than 0.1 eV were 0.4 off and the worst 1.4; formation energies were 0.5 eV off for Schottky and Frenkel pairs, nearly all in halides, and a like calculation of neutral oxygen vacancies was 0.8 eV off."}}, "run_times": {"this_property": ["Our DFT code, r²SCAN single point (28 atoms, 40 k-points): 13 s on 4 vCPUs (AMD EPYC).", "Our DFT code, HSE06 single point with band energies (28 atoms, 81 k-points, bands at 4 k-points): 5.1 min on 16 vCPUs (AMD EPYC).", "Our DFT code, r²SCAN single point with band energies (28 atoms, 108 k-points, bands at 4 k-points): 30 s on 4 vCPUs (AMD EPYC).", "Our DFT code, r²SCAN DFPT Γ-point phonons, permittivity and Born charges with their ground state (28 atoms, 108 k-points, further k-points of its own for the field's response): 1.9 min on 16 vCPUs (AMD EPYC).", "pydefect, finite-size charge corrections, 12 runs: 2 to 3 s each on 4 vCPUs (AMD EPYC), summing to 32 s.", "Its runs, timed or not, include those on the perfect crystal, and any on an element, but not those behind its hull of competing phases."]}}